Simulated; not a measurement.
{"formula": "LiMgCoF6", "space_group": "P4_2nm", "property": "magnetic ground state among collinear orders", "method": {"name": "r²SCAN+U (U = 2.3 eV on Co)", "program": "dft", "known_error": "On oxides and halides with a U in our tests, it told rightly whether a magnet has a net moment or is an antiferromagnet in 158 of 184, missed measured ordered moments by 0.3 μB on average, and gave an order to 10 of 11 that really have none. Its competing phases and elements may have used any of our builds. Put on one zero, their energies agreed within 0.13 meV per atom in nine of ten, but about one magnetic run in fifty ended in another state."}, "notes": ["The moments are spins alone, and a site's is that within a sphere whose radius is about 0.4 of its atom's shortest bond.", "A label such as F1 counts that element's sites, in the structure's order.", "In our tests on five chlorides and bromides, the gap in r²SCAN with a U was up to 1.5 eV too narrow. We have tested no fluoride, whose gap may be several eV too narrow."], "caution": "Some of these results are doubtful; see the notes after them.", "values": {"magnetic_order": "antiferromagnetic", "kind_of_order_is_decided_in_this_method": true, "net_moment_μB_per_formula_unit": 0.0, "site_moments_μB": {"Co": [3.16, -3.16], "F1": [0.09, -0.09], "F2": [0.08, -0.08], "F3": [0.12, -0.12]}, "list_of_orders": [{"order": "the ground state's order (spins opposed in half of the Co–Co pairs at 4.58 Å and half at 5.58 Å)", "energy_meV_per_magnetic_atom": -1.7}, {"order": "spins opposed in none of the Co–Co pairs at 4.58 Å and all at 5.58 Å", "energy_meV_per_magnetic_atom": -0.2}, {"order": "spins opposed in none of the Co–Co pairs at 4.58 Å and half at 5.58 Å", "energy_meV_per_magnetic_atom": -0.1}, {"order": "parallel spins", "energy_meV_per_magnetic_atom": 0}, {"order": "spins opposed in all of the Co–Co pairs at 4.58 Å and half at 5.58 Å", "energy_meV_per_magnetic_atom": 0.2}]}, "structure": {"cell": {"a": 4.579, "c": 9.088}, "sites": [["Li", "2a", 0, 0, 0], ["Mg", "2a", 0, 0, 0.338], ["Co", "2a", 0, 0, 0.6708], ["F", "4c", 0.1946, 0.1946, 0.5083], ["F", "4c", 0.198, 0.198, 0.8311], ["F", "4c", 0.2097, 0.2097, 0.1746]], "relaxed_in": "r²SCAN+U (U = 2.3 eV on Co)", "starting_structure": "a calculated one from the Alexandria database"}, "ground_state": {"method": "r²SCAN+U", "program": "dft", "energy_above_hull_meV_per_atom": 5}, "notes_on_the_results": {"notes": ["By their coarse meshes of k-points, the list's energies can be several meV off.", "Spins are opposed in half of the Co–Co pairs at 4.58 Å and in half at 5.58 Å. The spins form (100) layers 2.3 Å apart, two up and two down.", "This is the lowest state found from eight collinear starts. The list's distances and energies, per Co, are from rougher runs with fewer k-points, on the structure relaxed from parallel spins. With the full k-points, and relaxed only where that promised a gain, this state lies 1.7 meV per Co below parallel spins. Relaxing this order promised next to no gain, so its structure is the one to which the parallel start relaxed. The list leaves out the state without moments, which lies at +531.", "The electrons with a U may settle in several states, and this is the lowest that a search found in this cell."]}}